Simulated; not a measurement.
{"formula": "IrAsP", "space_group": "P2_1", "property": "electric field gradients and quadrupole couplings", "method": {"name": "r²SCAN", "program": "dft", "known_error": "These runs use's own PAW data, which differ from the ground state's."}, "notes": ["The gradients are for atoms at rest. Vzz is the tensor's principal value of largest size. A coupling is the size of eQVzz/h, for the isotope's tabulated quadrupole moment Q (Stone, IAEA, INDC(NDS)-0833, 2021). A site's number counts its element's sites in the structure's order.", "Spin–orbit coupling is left out, which can move the gradients at and beside Ir. In our tests it moved some heavy elements' by next to nothing, and Bi's in Bi₂Se₃ by over half."], "caution": "Some of these results are doubtful; see the notes after them.", "values": {"sites": {"Ir1": {"Vzz_1e21_V_per_m2": 19.8, "asymmetry": 0.73, "Vzz_axis": "at 88° to its shortest bond (to P)", "isotope": "191Ir", "quadrupole_coupling_size_MHz": 390, "highest_NQR_line_MHz": 211}, "Ir2": {"Vzz_1e21_V_per_m2": 18.3, "asymmetry": 0.68, "Vzz_axis": "at 58° to its shortest bond (to P)", "isotope": "191Ir", "quadrupole_coupling_size_MHz": 361, "highest_NQR_line_MHz": 194}, "As1": {"Vzz_1e21_V_per_m2": -14.4, "asymmetry": 0.76, "isotope": "75As", "quadrupole_coupling_size_MHz": 108, "highest_NQR_line_MHz": 59.1}, "As2": {"Vzz_1e21_V_per_m2": 7.76, "asymmetry": 0.92, "isotope": "75As", "quadrupole_coupling_size_MHz": 58.3, "highest_NQR_line_MHz": 33.0}, "P1": {"Vzz_1e21_V_per_m2": -5.79, "asymmetry": 0.17}, "P2": {"Vzz_1e21_V_per_m2": 4.58, "asymmetry": 0.65}}}, "structure": {"cell": {"a": 5.934, "b": 5.947, "c": 6.034, "beta": 112.25}, "sites": [["Ir", "2a", 0.2196, 0, 0.4676], ["Ir", "2a", 0.2365, 0.5015, 0.9501], ["As", "2a", 0.1643, 0.8801, 0.0631], ["As", "2a", 0.3416, 0.3832, 0.3805], ["P", "2a", 0.162, 0.6332, 0.5663], ["P", "2a", 0.3464, 0.1274, 0.8761]], "relaxed_in": "r²SCAN", "starting_structure": "a calculated one from the Alexandria database"}, "ground_state": {"method": "r²SCAN", "program": "dft", "energy_above_hull_meV_per_atom": 37, "magnetic_order": "none"}, "notes_on_the_results": {"notes": ["By Löwdin's projections in the DFT code, Ir1's d orbitals hold 7.95 electrons, and dxy + dx²−y² − (dxz + dyz)/2 − dz² is +0.08, with z along the axis of Vzz; Ir2's d orbitals hold 7.95 electrons, and dxy + dx²−y² − (dxz + dyz)/2 − dz² is +0.08, with z along the axis of Vzz. These counts move charge from anions to cations, so they compare only between sites with like neighbours, and to about 0.03 electron. A positive imbalance makes Vzz more positive, but uneven p orbitals, which aren't counted, often outweigh it.", "The gradient at Ir1 and Ir2 is less sure than the known error says.", "Where the asymmetry is near 1, Vzz's sign and axis say little.", "The remaining notes are on the crystal's structure and ground state.", "The crystal lies 37 meV per atom above another structure of this formula, one from Alexandria in space group P2_1/c.", "At its size, the gap in r²SCAN is typically 20 to 40% too narrow, by our tests, and can be under half the real one."]}, "run_times": {"this_property": ["r²SCAN single point with electric field gradients (12 atoms, 192 k-points): 53 s on 4 vCPUs (Intel Xeon).", "r²SCAN single point (12 atoms, 192 k-points): 45 s on 4 vCPUs (AMD EPYC).", "Together these used 6.5 vCPU-minutes."]}}